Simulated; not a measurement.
{"formula": "BaCa2F7", "space_group": "C2/m", "property": "magnetocrystalline anisotropy and orbital moments", "method": {"name": "r²SCAN with spin–orbit coupling, by second variation with a local stand-in for r²SCAN's exchange–correlation kernel in the spins' response", "program": "dft", "known_error": "Our tests hardly cover such a crystal, and so don't give its error."}, "notes": ["Orbital moments are means over a site's atoms, within atomic spheres, in second variation, and positive where parallel to the atom's spin.", "The finest k-mesh has 512 points, with 158 empty bands and a smearing of 0.05 eV.", "An element's sites are numbered as they come in the structure.", "The remaining notes are on the crystal's structure and ground state.", "Where the moments lie on non-metals, the gap in r²SCAN can be far narrower than a hybrid functional's.", "r²SCAN can choose the wrong magnetic order, or give one to a crystal that really has none."], "caution": "Some of these results are doubtful; see the notes after them.", "values": {"anisotropy_constant_MJ_per_m3": 0.022, "anisotropy_energy_meV_per_magnetic_atom": 0.02, "easy_axis": "[1 0 −3]", "hard_axis": "[0.16 0 1]", "direction_is_clear_of_the_known_error": false, "spin_magnetisation_T": 0.08, "orbital_moments_μB": {"spins along [1 0 −3]": {"F1": 0.0, "F4": 0.0}, "spins along b": {"F1": 0.009, "F4": 0.005}}}, "structure": {"cell": {"a": 18.167, "b": 4.026, "c": 3.948, "beta": 99.65}, "sites": [["Ba", "2a", 0, 0, 0], ["Ca", "4i", 0.3252, 0, 0.3082], ["F", "2d", 0, 0.5, 0.5], ["F", "4i", 0.1099, 0, 0.6461], ["F", "4i", 0.2571, 0, 0.7551], ["F", "4i", 0.4046, 0, 0.8411]], "relaxed_in": "r²SCAN", "starting_structure": "a calculated one from the Alexandria database"}, "ground_state": {"method": "r²SCAN", "program": "dft", "energy_above_hull_meV_per_atom": 52, "magnetic_order": "ferromagnetic"}, "notes_on_the_results": {"notes": ["These values may be far off, even in sign, since it is an insulator in which F's moment isn't that of a d shell.", "Spin–orbit coupling is added to the collinear state by second variation. In r²SCAN the spin moments within atomic spheres are F1 0.47, F2 0.04, F4 0.22 μB. Without spin–orbit coupling, and on a rough k-mesh, the gap is about 0.4 eV.", "The easiest direction comes out as [1 0 −3]. Spins along b cost 0.0195 meV per magnetic atom more, and along [0.16 0 1], the hardest, 0.0269. The barrier between the first two is K = 0.0220 MJ/m³. K is less than semilocal functionals usually miss by in an insulator, so which direction is easier isn't settled.", "In meV per magnetic atom, the energy along b less that along [1 0 −3] is made of +0.0178 from spin–orbit coupling in second variation and +0.0017 from the dipolar fields of every atom's moment, an anion's too (without a sample's shape). Half the change in each element's spin–orbit energy is Ba −0.0025, Ca +0.0001, F +0.0219. That splits what two elements cause together equally between them, and would add up to the first part if second order were exact.", "The anisotropy field 2|K|/M would be 0.68 T and the hardness 2.03, but no field, magnetic hardness or energy product is given as a value, since K's sign isn't settled.", "The anisotropy is for 0 K, and includes the dipolar energy. We haven't tested the orbital moments against measurements. The anisotropy belongs to the distorted crystal, and can be quite different in space group I4/mmm, with which the relaxation began.", "The remaining notes are on the crystal's structure and ground state.", "The crystal's relaxation began in space group I4/mmm with 10 atoms in the primitive cell, and didn't keep that symmetry."]}, "run_times": {"this_property": ["r²SCAN single point with force-theorem magnetic anisotropy, 2 runs (20 atoms, 64 k-points, spin-polarised): 34 s and 2.2 min (512-point k-mesh for the non-self-consistent bands) on 16 vCPUs (AMD EPYC).", "pymatgen, Ewald sums of magnetic dipoles: 1 s on 4 vCPUs (AMD EPYC).", "Together these used 45 vCPU-minutes."]}}